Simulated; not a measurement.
{"property": "hyperfine couplings of a paramagnetic defect, as ESR and ENDOR would see them", "host": "wurtzite GaN", "formula": "GaN", "defect": "Tc on a site of Ga", "symbol": "Tc_Ga", "charge": 2, "spin_S": "1", "method": "Every coupling is calculated by DFT, and not measured, in the plane-wave PAW program VASP 6.6.1 (a patched build), with the tensors as in Szász, Hornos, Marsman and Gali (Phys. Rev. B 88, 075202). Each is under its method's name: the screened hybrid HSE06; DD-PBE0, an unscreened hybrid with a share of 1/ε∞ = 0.184 of exact exchange (with ε∞ from r²SCAN in our DFT code); the meta-GGA r²SCAN; or the GGA PBEsol. With less exact exchange a trapped carrier tends to spread further. The cell has 156 sites, on r²SCAN's lattice from our DFT code, with the Γ point alone, a cutoff of 405 eV and the PAW files Ga_d_GW, N and Tc_sv_GW. The starting structure and the spin came from an earlier search over sites, shapes and spins, in r²SCAN and HSE06 in our DFT code. HSE06 relaxed it at that spin, aiming at forces under 0.05 eV/Å. Each method was then made self-consistent at that one structure and spin, from HSE06's orbitals. To show the one k-point's error, which is probably smaller in the hybrids, PBEsol was also run on a 2×2×2 Monkhorst–Pack mesh. The contact term includes VASP's perturbative term for the core's polarisation at N and Tc, which VASP finds with a GGA's potential in every method. It leaves out the frozen core's polarisation at Ga. No zero-field splitting is given, since this method can't give one for spins on heavier atoms or on separate anions. The calculation is scalar-relativistic, with no spin–orbit coupling, and so has no g shift and no orbital term. It has no vibrations either. Nuclear spins, moments and abundances are from EasySpin's table, after Stone (IAEA INDC(NDS)-0658 and 0650).", "lab_check": "For transition-metal guests' own nuclei, the method missed its check against 28 measured couplings: HSE06's median error in a coupling's size was 39%, with 8 within 30%. DD-PBE0's was 39%, r²SCAN's 51% and PBEsol's 48%. Even the 16 d³ and d⁵ ions of V to Fe, which have little orbital moment, were all too small in size in HSE06, by 30 to 57%. The 5 d⁷ and d⁸ ions of Co, Ni and Cu, whose orbital term is left out, were all too large, by 15 to 216%. For nuclei other than transition-metal guests' own, the method passed its check against 73 measured couplings of 45 centres: HSE06's median error in a coupling's size was 7%, with 65 within 30%. DD-PBE0's was 7%, r²SCAN's 10% and PBEsol's 19%. HSE06's median error in 16 measured quadrupole couplings' sizes was 8%, and 58 of 71 centres had the point group of their source's model. Signs weren't checked, and many of the measured values were read from abstracts or from others' tables. Another 8 measured centres have no finished calculation.", "known_error": "In tests in HSE06 on a few centres, the largest coupling of the atom with the most spin changed by up to 7% in a cell twice as large (5 centres, in SiC, AlN, Si₃N₄ and HfO₂), by up to 3% with a higher cutoff and finer grids (9 centres), and by under 1% when relaxed further (10). In the first two of those tests, weaker couplings changed by up to 11% and 6%. All of those were at the Γ point. For five more centres in smaller cells of InGaZnO₄, In₂O₃ and ZnO, three of them at a mean-value point, the higher cutoff and finer grids changed none by over 4%. In narrower gaps the spin reaches further, and the errors are larger: for Se⁺ in Si, in PBEsol, 512 sites on a mesh changed the nearest Si's coupling by about 20%, and a weaker one by over a factor of two. Each PAW file was tested on a few small radicals or free ions, against all-electron X2C in PySCF in the same functional, with the coupling's operator by our own code. Each isotope below has VASP's error in a for the worst test with s-like spin, and for the worst with pure p or d spin, whose a comes from polarisation alone, where there was such a test. Those errors are percentages of the all-electron HSE06 value, and a positive one lies on the side away from zero. With p or d spin, much of r²SCAN's and PBEsol's difference from HSE06 in a is this error in the core's treatment, so b and the atoms' spins compare the functionals more fairly. The field gradients weren't tested in that way. Quadrupole couplings of B, Zn, Ga, Ge and In may be somewhat off. Searching 47 defects again, with three times the random moves, found a state that was over 0.1 eV lower at 5 of their 154 stable charges (3%), all in oxides.", "definitions": "Couplings are for H = S·A·I, with the state's whole spin S, and include the sign of the isotope's magnetic moment. The isotropic part a is the contact term. The axial part b is half of the dipolar principal value of largest size, so an axial tensor has a + 2b along its axis and a − b across it. At g = 2, 28.0 MHz splits a line by 1 mT. Vzz is the electric field gradient's principal value of largest size, and η is |Vxx − Vyy|/|Vzz|. In the methods other than HSE06, b and Vzz are from the principal values whose axes lie nearest to HSE06's. An atom's spin is the net spin, in electrons, of all the space that is nearer to it than to any other atom, so a vacancy's is shared among its neighbours. The parts by angular momentum are those within its PAW sphere, which misses much of a diffuse orbital and can take in some of a neighbour's. Places are in Å from the defect's middle. They and the axes are in the Cartesian frame of the primitive cell below. A small v is a vacancy.", "notes": ["Spin lies in the d shell of Tc. Except in high-spin d⁵ and octahedral d³, the missing orbital term can change its couplings by up to a factor of three, or even their sign."], "structure_in_HSE06": {"in_words": "One Tc lies on a 4-fold site of Ga, with 4 N at 1.90 to 1.92 Å.", "atoms_as_element_x_y_z_spin": ["Tc 0.00 0.00 0.00 1.45", "N 0.00 1.81 -0.58 0.07", "N -1.57 -0.90 -0.58 0.07", "N 1.57 -0.90 -0.58 0.07", "N 0.00 0.00 1.92 0.10"]}, "spin_on_all_atoms_by_element": {"HSE06": {"Ga": 0.15, "N": 0.4, "Tc": 1.45}, "DD-PBE0": {"Ga": 0.16, "N": 0.43, "Tc": 1.42}, "r²SCAN": {"Ga": 0.17, "N": 0.44, "Tc": 1.39}, "PBEsol": {"Ga": 0.19, "N": 0.52, "Tc": 1.29}, "PBEsol on the mesh": {"Ga": 0.2, "N": 0.52, "Tc": 1.28}}, "isotopes": {"⁹⁹Tc": {"I": "9/2", "γ/2π_MHz/T": 9.629, "Q_barn": -0.129, "natural_abundance_percent": 0.0, "tests_on_radicals": {"with pure d spin": {"all_electron_a_in_HSE06_MHz": -621, "VASP's_error_percent": {"HSE06": 1, "r²SCAN": 2, "PBEsol": 0}}}}, "⁶⁹Ga": {"I": "3/2", "γ/2π_MHz/T": 10.248, "Q_barn": 0.171, "natural_abundance_percent": 60.108, "tests_on_radicals": {"with s-like spin": {"all_electron_a_in_HSE06_MHz": 1783, "VASP's_error_percent": {"HSE06": -1, "r²SCAN": -3, "PBEsol": 0}}, "with pure p spin": {"all_electron_a_in_HSE06_MHz": -310, "VASP's_error_percent": {"HSE06": 22, "r²SCAN": 31, "PBEsol": 5}}, "VASP's_error_in_b_in_HSE06_percent": -2}}, "¹⁴N": {"I": "1", "γ/2π_MHz/T": 3.078, "Q_barn": 0.02044, "natural_abundance_percent": 99.632, "tests_on_radicals": {"with s-like spin": {"all_electron_a_in_HSE06_MHz": 127, "VASP's_error_percent": {"HSE06": 2, "r²SCAN": 13, "PBEsol": 5}}, "with pure p spin": {"all_electron_a_in_HSE06_MHz": 26.2, "VASP's_error_percent": {"HSE06": 6, "r²SCAN": 67, "PBEsol": 22}}, "VASP's_error_in_b_in_HSE06_percent": 3}}}, "about_the_shells": "No symmetry was imposed on the runs. The approximate point group has those of the crystal's operations that keep the nearby atoms within 0.07 Å (0.2 Å in a flexible network, if its bonds match), and the main spins and their couplings within 15%, in HSE06 or on a mesh if one was run. Spins and tensors are averaged over it, since the supercell and its k-point often have less symmetry than the defect. Where they split like nuclei by more than that, the group found is too low. A shell is the nuclei of one element that lie about as far from the defect's middle and whose principal values match within about 5% of the largest, by symmetry or by chance. Its values are their mean, and its place, neighbours and axis are those of one of them. Only the defect's own atoms, those with the most spin and the most strongly coupled are given, and none that lies nearly as close to the defect's image in the next cell. The values are for one frozen structure, whose spin can be gathered on fewer atoms than ESR finds. A real centre that hops or tunnels between like distortions shows their average, and one on another of the host's sites may differ.", "approximate_point_group": "C3v", "shells": [{"nucleus": "⁹⁹Tc", "count": 1, "role": "the defect's own and the one with the most spin in HSE06", "place_Å": "0.00 0.00 0.00", "neighbours": "4 N at 1.90 to 1.92 Å", "spin_on_each_atom": {"HSE06": 1.448, "DD-PBE0": 1.415, "r²SCAN": 1.389, "PBEsol": 1.288, "PBEsol on the mesh": 1.285}, "spin_in_its_sphere_in_HSE06": {"s": 0.008, "p": -0.005, "d": 1.386, "f": -0.001}, "isotropic_a_MHz": {"HSE06": -255, "DD-PBE0": -250, "r²SCAN": -242, "PBEsol": -168, "PBEsol on the mesh": -167}, "core's_part_of_a_in_HSE06_MHz": -71.5, "axial_b_MHz": {"HSE06": 10.5, "DD-PBE0": 10.3, "r²SCAN": 9.44, "PBEsol": 9.82, "PBEsol on the mesh": 9.78}, "principal_values_in_HSE06_MHz": [-266, -266, -234], "axis_of_b_in_HSE06": "0.00 0.00 1.00", "quadrupole_coupling_eQVzz/h_MHz": {"HSE06": -3.13, "DD-PBE0": -3.21, "r²SCAN": -3.92, "PBEsol": -3.46, "PBEsol on the mesh": -3.52}, "η_in_HSE06": 0.0}, {"nucleus": "⁶⁹Ga", "count": 3, "place_Å": "1.61 -0.93 -2.62", "from_the_nearest_atom_with_the_most_spin_Å": 3.21, "neighbours": "4 N at 1.92 to 2.04 Å", "spin_on_each_atom": {"HSE06": 0.012, "DD-PBE0": 0.013, "r²SCAN": 0.013, "PBEsol": 0.015, "PBEsol on the mesh": 0.015}, "spin_in_its_sphere_in_HSE06": {"s": 0.004, "p": 0.009, "d": 0.002}, "isotropic_a_MHz": {"HSE06": 32.1, "DD-PBE0": 33.9, "r²SCAN": 39.7, "PBEsol": 42.6, "PBEsol on the mesh": 42.7}, "axial_b_MHz": {"HSE06": 3.38, "DD-PBE0": 3.48, "r²SCAN": 3.55, "PBEsol": 3.79, "PBEsol on the mesh": 3.83}, "principal_values_in_HSE06_MHz": [38.9, 28.8, 28.6], "axis_of_b_in_HSE06": "-0.07 0.04 1.00", "quadrupole_coupling_eQVzz/h_MHz": {"HSE06": 31.7, "DD-PBE0": 31.5, "r²SCAN": 30.7, "PBEsol": 30.3, "PBEsol on the mesh": 30.3}, "η_in_HSE06": 0.22}, {"nucleus": "⁶⁹Ga", "count": 6, "place_Å": "3.24 0.03 0.07", "from_the_nearest_atom_with_the_most_spin_Å": 3.24, "neighbours": "4 N at 1.92 to 2.02 Å", "spin_on_each_atom": {"HSE06": 0.012, "DD-PBE0": 0.013, "r²SCAN": 0.013, "PBEsol": 0.015, "PBEsol on the mesh": 0.015}, "spin_in_its_sphere_in_HSE06": {"s": 0.003, "p": 0.009, "d": 0.001}, "isotropic_a_MHz": {"HSE06": 27.2, "DD-PBE0": 28.6, "r²SCAN": 34.0, "PBEsol": 35.6, "PBEsol on the mesh": 37.1}, "axial_b_MHz": {"HSE06": 3.09, "DD-PBE0": 3.19, "r²SCAN": 3.26, "PBEsol": 3.48, "PBEsol on the mesh": 3.47}, "principal_values_in_HSE06_MHz": [33.4, 24.2, 24.0], "axis_of_b_in_HSE06": "0.84 0.43 0.33", "quadrupole_coupling_eQVzz/h_MHz": {"HSE06": 28.5, "DD-PBE0": 28.3, "r²SCAN": 27.5, "PBEsol": 27.3, "PBEsol on the mesh": 27.1}, "η_in_HSE06": 0.17}, {"nucleus": "⁶⁹Ga", "count": 3, "place_Å": "1.64 -0.94 2.65", "from_the_nearest_atom_with_the_most_spin_Å": 3.26, "neighbours": "4 N at 1.93 to 2.03 Å", "spin_on_each_atom": {"HSE06": 0.011, "DD-PBE0": 0.012, "r²SCAN": 0.013, "PBEsol": 0.015, "PBEsol on the mesh": 0.015}, "spin_in_its_sphere_in_HSE06": {"s": 0.002, "p": 0.008, "d": 0.002}, "isotropic_a_MHz": {"HSE06": 19.5, "DD-PBE0": 20.7, "r²SCAN": 25.4, "PBEsol": 26.8, "PBEsol on the mesh": 27.9}, "axial_b_MHz": {"HSE06": 3.0, "DD-PBE0": 3.1, "r²SCAN": 3.12, "PBEsol": 3.38, "PBEsol on the mesh": 3.35}, "principal_values_in_HSE06_MHz": [25.4, 16.5, 16.4], "axis_of_b_in_HSE06": "0.82 -0.47 0.31", "quadrupole_coupling_eQVzz/h_MHz": {"HSE06": 27.1, "DD-PBE0": 27.0, "r²SCAN": 26.2, "PBEsol": 26.2, "PBEsol on the mesh": 26.2}, "η_in_HSE06": 0.03}, {"nucleus": "¹⁴N", "count": 1, "place_Å": "0.00 0.00 1.92", "from_the_nearest_atom_with_the_most_spin_Å": 1.92, "neighbours": "1 Tc at 1.92 Å and 3 Ga at 2.03 Å", "spin_on_each_atom": {"HSE06": 0.096, "DD-PBE0": 0.1, "r²SCAN": 0.103, "PBEsol": 0.113, "PBEsol on the mesh": 0.114}, "spin_in_its_sphere_in_HSE06": {"p": 0.046}, "isotropic_a_MHz": {"HSE06": -0.91, "DD-PBE0": -0.91, "r²SCAN": 1.94, "PBEsol": -0.78, "PBEsol on the mesh": -0.75}, "core's_part_of_a_in_HSE06_MHz": -1.98, "axial_b_MHz": {"HSE06": -1.76, "DD-PBE0": -1.71, "r²SCAN": -1.61, "PBEsol": -1.53, "PBEsol on the mesh": -1.54}, "principal_values_in_HSE06_MHz": [-4.43, 0.85, 0.85], "axis_of_b_in_HSE06": "0.00 0.00 1.00", "quadrupole_coupling_eQVzz/h_MHz": {"HSE06": 0.72, "DD-PBE0": 0.66, "r²SCAN": 0.64, "PBEsol": 0.41, "PBEsol on the mesh": 0.4}, "η_in_HSE06": 0.0}, {"nucleus": "¹⁴N", "count": 3, "place_Å": "1.57 -0.90 -0.58", "from_the_nearest_atom_with_the_most_spin_Å": 1.9, "neighbours": "1 Tc at 1.90 Å and 3 Ga at 2.02 to 2.04 Å", "spin_on_each_atom": {"HSE06": 0.073, "DD-PBE0": 0.077, "r²SCAN": 0.079, "PBEsol": 0.089, "PBEsol on the mesh": 0.089}, "spin_in_its_sphere_in_HSE06": {"p": 0.03}, "isotropic_a_MHz": {"HSE06": -1.31, "DD-PBE0": -1.25, "r²SCAN": 1.12, "PBEsol": -1.0, "PBEsol on the mesh": -0.98}, "core's_part_of_a_in_HSE06_MHz": -1.31, "axial_b_MHz": {"HSE06": -1.49, "DD-PBE0": -1.43, "r²SCAN": -1.35, "PBEsol": -1.21, "PBEsol on the mesh": -1.22}, "principal_values_in_HSE06_MHz": [-4.29, 0.66, -0.29], "axis_of_b_in_HSE06": "0.82 -0.47 -0.33", "quadrupole_coupling_eQVzz/h_MHz": {"HSE06": 0.61, "DD-PBE0": 0.55, "r²SCAN": 0.54, "PBEsol": 0.31, "PBEsol on the mesh": 0.31}, "η_in_HSE06": 0.36}, {"nucleus": "⁶⁹Ga", "count": 1, "place_Å": "0.00 0.00 5.24", "from_the_nearest_atom_with_the_most_spin_Å": 5.24, "neighbours": "4 N at 1.94 to 1.95 Å", "spin_on_each_atom": {"HSE06": 0.0, "DD-PBE0": 0.0, "r²SCAN": 0.0, "PBEsol": 0.0, "PBEsol on the mesh": 0.0}, "isotropic_a_MHz": {"HSE06": -1.08, "DD-PBE0": -1.06, "r²SCAN": -1.19, "PBEsol": -1.35, "PBEsol on the mesh": -1.27}, "axial_b_MHz": {"HSE06": 0.14, "DD-PBE0": 0.14, "r²SCAN": 0.15, "PBEsol": 0.15, "PBEsol on the mesh": 0.14}, "principal_values_in_HSE06_MHz": [-1.23, -1.23, -0.8], "axis_of_b_in_HSE06": "0.00 0.00 1.00", "quadrupole_coupling_eQVzz/h_MHz": {"HSE06": -1.91, "DD-PBE0": -1.89, "r²SCAN": -1.78, "PBEsol": -1.8, "PBEsol on the mesh": -1.64}, "η_in_HSE06": 0.0}, {"nucleus": "⁶⁹Ga", "count": 3, "place_Å": "-4.79 2.77 0.05", "from_the_nearest_atom_with_the_most_spin_Å": 5.53, "neighbours": "4 N at 1.94 to 1.96 Å", "spin_on_each_atom": {"HSE06": 0.0, "DD-PBE0": 0.0, "r²SCAN": 0.0, "PBEsol": 0.001, "PBEsol on the mesh": 0.001}, "isotropic_a_MHz": {"HSE06": 0.9, "DD-PBE0": 1.07, "r²SCAN": 1.11, "PBEsol": 1.58, "PBEsol on the mesh": 0.99}, "axial_b_MHz": {"HSE06": 0.14, "DD-PBE0": 0.15, "r²SCAN": 0.14, "PBEsol": 0.17, "PBEsol on the mesh": 0.18}, "principal_values_in_HSE06_MHz": [1.18, 0.76, 0.75], "axis_of_b_in_HSE06": "0.86 -0.50 -0.09", "quadrupole_coupling_eQVzz/h_MHz": {"HSE06": 5.9, "DD-PBE0": 5.86, "r²SCAN": 5.7, "PBEsol": 5.63, "PBEsol on the mesh": 5.58}, "η_in_HSE06": 0.66}], "agreement_between_methods": {"about": "Each is against HSE06. The overlap is 1 − Σ|s − s′|/Σ(|s| + |s′|) over all atoms, and is 1 where their spins are the same. The counts and the mean are over the shells above that have a principal value of 5 MHz or more in HSE06, and the mean is of the changes' sizes, in the principal value whose axis lies nearest to that of HSE06's largest.", "DD-PBE0": {"overlap_of_the_atoms'_spins": 0.98, "shells_with_the_same_sign_of_a": "4 of 4", "same_strongest_shell": true, "mean_change_in_the_largest_principal_value_percent": 5}, "r²SCAN": {"overlap_of_the_atoms'_spins": 0.97, "shells_with_the_same_sign_of_a": "4 of 4", "same_strongest_shell": true, "mean_change_in_the_largest_principal_value_percent": 18}, "PBEsol": {"overlap_of_the_atoms'_spins": 0.92, "shells_with_the_same_sign_of_a": "4 of 4", "same_strongest_shell": true, "mean_change_in_the_largest_principal_value_percent": 30}}, "host_crystal": {"space_group": "P6_3mc", "primitive_cell_Å": ["3.1839 0.0000 0.0000", "-1.5920 2.7574 0.0000", "0.0000 0.0000 5.1846"], "supercell_matrix": [[3, -1, 1], [-2, -3, 2], [1, -2, -2]], "nearest_image_Å": 12.6}, "run_times": ["a rough start in PBEsol or PBEsol+U, an HSE06 relaxation, and the couplings in HSE06 and then in the three other methods, and in PBEsol on a mesh, in VASP (156 atoms): 9,343 s on 32 vCPUs (AMD EPYC)."]}